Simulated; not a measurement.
{"formula": "Mn5S8", "space_group": "F-43m", "property": "magnetocrystalline anisotropy and orbital moments", "method": {"name": "r²SCAN with spin–orbit coupling, by second variation with a local stand-in for r²SCAN's exchange–correlation kernel in the spins' response", "program": "dft", "known_error": "We haven't tested its orbital moments against measurements."}, "notes": ["These values belong to the calculated collinear order, which may well not be the real one, and another order would have others.", "Orbital moments are means over a site's atoms, within atomic spheres, in second variation, and positive where parallel to the atom's spin.", "The finest k-mesh has 216 points, with 139 empty bands and a smearing of 0.1 eV.", "The remaining notes are on the crystal's structure and ground state.", "Without a U, r²SCAN can turn an insulating sulfide or selenide with moments into a metal, as r²SCAN did GaV₄S₈ in our tests, though most such metals had no gap in HSE06 either.", "r²SCAN can give a metal moments that are too large, or that the real one lacks, and can choose the wrong order.", "r²SCAN's large moments on Mn made several metals' volumes over 5% too large in our tests."], "caution": "The crystal's structure or ground state is in some doubt; see the notes after the results.", "values": {"anisotropy_constant_MJ_per_m3": null, "spin_magnetisation_T": 0.43, "orbital_moments_μB": {"spins along a": {"Mn1": 0.003}}}, "structure": {"cell": {"a": 9.941}, "sites": [["Mn", "4a", 0, 0, 0], ["Mn", "16e", 0.3801, 0.3801, 0.3801], ["S", "16e", 0.1359, 0.1359, 0.1359], ["S", "16e", 0.6174, 0.6174, 0.6174]], "relaxed_in": "r²SCAN", "starting_structure": "a calculated one from the Alexandria database"}, "ground_state": {"method": "r²SCAN", "program": "dft", "energy_above_hull_meV_per_atom": 34, "magnetic_order": "ferrimagnetic", "kind_of_order_is_decided_in_this_method": false}, "notes_on_the_results": {"notes": ["In the calculated order, spins are parallel out to 3.66 Å, and opposed in all of the Mn1–Mn2 pairs at 4.14 Å. An element's sites are numbered as they come in the structure. The real crystal's pattern can be another.", "Spin–orbit coupling is added to the collinear state by second variation. In r²SCAN the spin moments within atomic spheres are Mn1 −3.96, Mn2 3.40, S1 −0.06, S2 −0.17 μB.", "The crystal and its order are cubic, so to second order in the coupling no direction is favoured. The fourth-order constant that is left isn't calculated. In a metal it is usually some hundredths of a MJ/m³, but can be much more where an atom has a large orbital moment.", "The remaining notes are on the crystal's structure and ground state.", "The magnetic order is undecided, since the lowest states are too close to rank with confidence.", "The Mn ions lie on a symmetry axis and, by a rough count from the net moment, may have their d level partly filled, and no run started from a Jahn–Teller distortion that alternates from ion to ion. So r²SCAN could have missed a gap that needs such a distortion, or an order of the orbitals or charges."]}, "run_times": {"this_property": ["r²SCAN single point with force-theorem magnetic anisotropy (13 atoms, 6×6×6 k-mesh, spin-polarised): 3.0 min on 4 vCPUs (Intel Xeon)."]}}